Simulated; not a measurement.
{"formula": "Rb4CeY3Te8", "space_group": "R-3m", "property": "magnetic ordering temperature, exchange couplings and magnons", "method": {"name": "r²SCAN+rVV10 fit to collinear orders' energies, with a classical Monte Carlo", "program": "The DFT code and UppASD 6.0.2", "known_error": "Our tests had too few crystals with such spins to give its error."}, "notes": ["These values belong to the calculated collinear order, which may well not be the real one, and another order would have others.", "The couplings are from the energies of collinear orders, with the relaxed crystal held. 6 runs were made, in cells of up to 32 atoms. The k-meshes have 18 to 25 points.", "The Curie–Weiss temperature is much rougher than an ordering temperature, and can have the wrong sign where couplings compete.", "With the same couplings, quantum spins S would have mean-field and Curie–Weiss temperatures (S + 1)/S times as large as these classical ones.", "The remaining notes are on the crystal's structure and ground state.", "r²SCAN leaves the 4f electron of trivalent Ce at the Fermi level, which can make an insulator a metal. A partly filled 4f shell has several states in r²SCAN, and a calculation can end in one that is up to 0.1 eV per atom above the lowest.", "r²SCAN+rVV10 can choose the wrong magnetic order, or give one to a crystal that really has none."], "caution": "Some of these results are doubtful; see the notes after them.", "structure": {"cell": {"a": 9.07, "c": 25.296}, "sites": [["Rb", "3a", 0, 0, 0], ["Rb", "9e", 0.5, 0, 0], ["Ce", "3b", 0, 0, 0.5], ["Y", "9d", 0.5, 0, 0.5], ["Te", "6c", 0, 0, 0.2337], ["Te", "18h", 0.1627, 0.8373, 0.0986]], "relaxed_in": "r²SCAN+rVV10", "starting_structure": "a calculated one from the Alexandria database"}, "values": {"curie_temperature_K": null}, "ground_state": {"method": "r²SCAN+rVV10", "program": "dft", "energy_above_hull_meV_per_atom": 3, "magnetic_order": "ferromagnetic", "kind_of_order_is_decided_in_this_method": false}, "notes_on_the_results": {"notes": ["Because of the f moments of Ce, none of the figures below is given as a value.", "They are fitted to E = −Σ J e·e over pairs of unit vectors, so a positive J favours parallel spins. There are 2 couplings, out to 9.9 Å, which take in those of longer bonds. The fit misses the energies by 0.01 meV per spin, where those energies span 0.24 meV per spin. The spins are Ce 1.0 μB, by the orders' net moments. Spin–orbit coupling is left out, and the functional describes the f moments of Ce badly, so what follows may be far from the truth. One of the orders lies 0.24 meV per spin below the calculated order.", "The chief couplings in meV, each with the first atom's number of such neighbours: Ce–Ce −0.06 (6 at 9.07 Å), 0.00 (6 at 9.93 Å).", "All of one atom's couplings add up to: Ce −0.36 meV.", "Cooled in UppASD, the model ends in a spiral or canted state, 0.27 meV per spin below this order. In that state the Ce–Ce pairs at 9.07 Å that are parallel in this order have a mean cosine of −0.50, and the Ce–Ce pairs at 9.93 Å that are parallel in this order have a mean cosine of −0.04.", "In a classical Monte Carlo (UppASD) the cooled state orders at 0.21 K, against 0.66 K in mean field. That state isn't the collinear order that was calculated. In one direction its order has next to no stiffness, since its layers or chains are hardly coupled or since couplings cancel, and a lone layer or chain of such spins never quite orders. So the Monte Carlo's figure is only an estimate: the temperature at which the order spreads across the finite sample that was simulated, or across one of its layers. Whether and where the real crystal orders would depend on its anisotropy and on quantum fluctuations, which are left out. The Curie–Weiss temperature is −1.4 K for these classical spins.", "The remaining notes are on the crystal's structure and ground state.", "The magnetic order is undecided, since the lowest states are too close to rank with confidence. The spins lie 9.1 Å or more apart and hardly couple, so they would be paramagnetic at all but the lowest temperatures.", "Beside the open 4f shell of trivalent Ce, the gap in r²SCAN+rVV10 usually opens at the 4f levels, and one of this size was typically a third of HSE06's in our tests."]}, "run_times": {"this_property": ["r²SCAN+rVV10 single point, 6 runs (32 atoms, spin-polarised): from 69 s (25 k-points) to 6.6 min (18 k-points) on 16 vCPUs, summing to 22 min.", "UppASD, classical Heisenberg Monte Carlo temperature scan with the model's ground state (1 spin and 6 couplings per cell, supercells of some thousands of spins): 43 s on 16 vCPUs (Intel Xeon).", "Together these used 6.2 vCPU-hours."]}}